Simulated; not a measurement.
{"formula": "BiSiSe3", "space_group": "R-3", "property": "thermal expansion", "method": {"name": "the quasi-harmonic approximation to first order (Grüneisen's relation), by finite displacements in r²SCAN+rVV10", "program": "The DFT code for the forces and stresses, with our own scripts for the phonons and their sums", "known_error": "In our test of r²SCAN+rVV10 on four simple layered crystals, none of them a halide, a metal or a magnet, the mean coefficient was up to 15% from the measured one, and an axis's up to a third."}, "notes": ["The phonons are frozen waves at the 8 distinct wavevectors of a superlattice 20.8 Å across, in supercells of up to 40 atoms, with the crystal pulled and pushed by up to 0.8%. The modes that bend and part the layers lie in a small part of the zone, so our own scripts interpolate the force constants to a dense mesh, leaving out the long-range field of any polar mode.", "The modes and the stiffness are kept as at 0 K, so above 300 K a real crystal's coefficient usually rises further than these do.", "The full quasi-harmonic approximation, which lets the crystal soften as it swells, tends to overshoot in insulators. Here the full approximation takes each frequency as a straight line in the strain. In our test on seven cubic crystals, a fifth to a third of its rise over the first-order value came from that simplification.", "The listed modes are at the volume of 0 K, and their Grüneisen parameters are for pressure from all sides. A single mode's is less sure than a group's, above all at a low frequency.", "Left out are defects, melting and other changes of phase, and any anharmonicity beyond the modes' shift with strain.", "A mean coefficient is over the directions, and at one temperature unless a range is named. The bulk moduli are Reuss's bound. Those at 0 and 300 K are the static lattice's at those temperatures' volumes, so they have only the softening that comes from swelling. The modes are grouped by frequency, and their Grüneisen parameters are weighted by heat capacity. Those, the thermal pressures and any compliances are at the volume of 0 K with zero-point motion, and the mean coefficient is the thermal pressure over three times the modulus there.", "Wavevectors q are in the reciprocal axes of the conventional cell.", "The vibrations are calculated without spin–orbit coupling, which can shift them with such heavy atoms.", "The remaining notes are on the crystal's structure and ground state.", "The ground state's two gaps alone don't show whether spin–orbit coupling has inverted the bands.", "Without spin–orbit coupling, the gap in r²SCAN+rVV10 of a compound of Pb, Bi or Po can be far wider than the real one, as it is in PbTe and Bi₂Te₃.", "With spin–orbit coupling a gap in r²SCAN+rVV10 is usually too narrow, unless the bands are inverted, so it needn't be nearer the real one than the gap without."], "caution": "Some of these results are doubtful; see the notes after them.", "structure": {"cell": {"a": 6.797, "c": 20.546}, "sites": [["Bi", "6c", 0, 0, 0.1671], ["Si", "6c", 0, 0, 0.4442], ["Se", "18f", 0.0018, 0.3207, 0.5908]], "relaxed_in": "r²SCAN+rVV10", "starting_structure": "a guess, made by putting other elements into another crystal's structure, and relaxing or resizing it with learned potentials"}, "values": {"mean_linear_expansion_at_300_K_1e-6_per_K": 12.2, "expansion_by_axis_at_300_K_1e-6_per_K": {"a": 8.5, "b": 8.5, "c": 19.5}, "thermal_pressure_by_axis_at_300_K_MPa_per_K": {"a": 1.1, "b": 1.1, "c": 0.72}, "compliances_at_0_K_per_TPa": {"S11 + S12": 10.1, "S13": -4.22, "S33": 40.5}, "mean_linear_expansion_by_temperature_1e-6_per_K": {"100 K": 10.2, "200 K": 11.7, "300 K": 12.2, "400 K": 12.3, "500 K": 12.4, "700 K": 12.5, "1000 K": null, "1300 K": null}, "mean_linear_expansion_from_300_to_1000_K_1e-6_per_K": null, "fully_quasi_harmonic_expansion_at_300_K_1e-6_per_K": 13.6, "mean_gruneisen_parameter_at_300_K": 0.59, "mean_frequency_by_third_of_the_modes_cm-1": {"lowest": 63, "middle": 125, "highest": 312}, "gruneisen_parameter_by_third_of_the_modes": {"lowest": 0.9, "middle": 0.6, "highest": 0.3}, "part_of_mean_expansion_by_third_of_the_modes_1e-6_per_K": {"lowest": 6.4, "middle": 4.1, "highest": 1.6}, "thermal_pressure_at_300_K_MPa_per_K": 0.83, "zero_point_swelling_percent_of_volume": 0.29, "volume_at_300_K_Å3_per_atom": 27.72, "density_at_300_K_g_per_cm3": 5.68, "static_bulk_modulus_GPa": 23, "bulk_modulus_at_0_K_GPa": 23, "bulk_modulus_at_300_K_GPa": 21, "heat_capacity_at_constant_pressure_at_300_K_J_per_K_mol_atoms": 23.3, "specific_heat_at_300_K_J_per_g_K": 0.245, "calculated_wavevectors": [{"at": "Γ", "modes_as_cm-1_and_gruneisen_parameter": [[31, 0.3], [80, 2.6], [80, 0.2], [80, 0.2], [87, 0.6], [87, 0.6], [100, 0.1], [106, 0.7], [106, 0.7], [108, 0.5], [108, 0.5], [121, 0.5], [124, 1.1], [124, 1.1], [143, 0.4], [143, 0.4], [145, 0.3], [145, 0.3], [151, 0.8], [182, 0.33], [200, 0.22], [287, 0.18], [392, 0.19], [392, 0.19], [404, 0.19], [404, 0.19], [539, 0.11]]}, {"at": "q = (0, 0, 3/2)", "modes_as_cm-1_and_gruneisen_parameter": [[18, 6.7], [18, 6.7], [30, -0.5], [35, 6.8], [75, 2.2], [79, 0.1], [79, 0.1], [91, 0.8], [91, 0.8], [102, 0.4], [106, 0.3], [106, 0.3], [106, 0.8], [106, 0.8], [118, 0.7], [118, 0.7], [123, 0.6], [145, 0.6], [145, 0.6], [145, 0.3], [145, 0.3], [146, 0.3], [188, 0.44], [201, 0.27], [287, 0.16], [393, 0.19], [393, 0.19], [404, 0.2], [404, 0.2], [540, 0.11]]}, {"at": "q = (0, 1/4, 1/2)", "modes_as_cm-1_and_gruneisen_parameter": [[21, 3.8], [29, 1.0], [34, 0.3], [48, 1.0], [66, 1.1], [68, 0.2], [83, 0.8], [91, 0.4], [92, 0.6], [100, 0.8], [103, 0.8], [104, 0.7], [110, 0.7], [116, 0.5], [129, 0.6], [131, 0.7], [135, 0.5], [140, 0.4], [143, 0.4], [146, 0.5], [147, 0.6], [149, 0.4], [176, 0.37], [200, 0.23], [289, 0.16], [393, 0.2], [399, 0.19], [403, 0.2], [419, 0.16], [540, 0.11]]}, {"at": "q = (1/4, 0, 1)", "modes_as_cm-1_and_gruneisen_parameter": [[27, 4.3], [29, 1.3], [34, 0.3], [48, 0.9], [65, 0.8], [68, 0.2], [82, 0.7], [90, 0.7], [93, 0.5], [99, 0.6], [102, 0.7], [103, 0.7], [113, 0.9], [116, 0.6], [126, 0.5], [130, 0.5], [132, 0.6], [141, 0.4], [143, 0.5], [144, 0.5], [145, 0.5], [149, 0.4], [177, 0.41], [200, 0.25], [289, 0.15], [393, 0.2], [399, 0.18], [403, 0.2], [416, 0.15], [540, 0.11]]}, {"at": "q = (1/2, 0, 1/2)", "modes_as_cm-1_and_gruneisen_parameter": [[33, 1.3], [35, 0.3], [44, 0.8], [54, 0.0], [55, 0.6], [75, 0.4], [79, 0.5], [88, 0.7], [89, 1.0], [90, 0.6], [92, 1.2], [112, 1.1], [113, 0.8], [117, 0.4], [129, 0.6], [133, 0.5], [134, 0.5], [139, 0.2], [143, 0.5], [143, 0.5], [144, 0.6], [154, 0.5], [169, 0.3], [200, 0.23], [291, 0.15], [396, 0.2], [400, 0.21], [412, 0.18], [417, 0.18], [540, 0.11]]}, {"at": "q = (0, 1/2, 1)", "modes_as_cm-1_and_gruneisen_parameter": [[32, 1.2], [38, 1.1], [44, 0.9], [55, 0.3], [57, 0.9], [73, 0.1], [82, 0.9], [87, 0.4], [90, 1.1], [90, 0.6], [93, 1.6], [110, 0.8], [114, 0.6], [114, 0.4], [130, 0.7], [132, 0.5], [133, 0.6], [139, 0.2], [143, 0.6], [143, 0.5], [148, 0.7], [152, 0.3], [169, 0.3], [200, 0.24], [291, 0.14], [397, 0.2], [400, 0.2], [409, 0.15], [416, 0.18], [540, 0.11]]}, {"at": "q = (1/4, 1/4, 0)", "modes_as_cm-1_and_gruneisen_parameter": [[34, 1.3], [37, 0.5], [40, 0.3], [54, 0.6], [65, 0.2], [71, 0.6], [81, 1.0], [84, 0.6], [88, 0.9], [91, 1.2], [95, 0.7], [100, 1.0], [115, 0.7], [119, 0.5], [128, 0.7], [131, 0.5], [133, 0.4], [143, 0.4], [143, 0.5], [145, 0.5], [149, 0.5], [150, 0.5], [170, 0.34], [200, 0.23], [291, 0.15], [396, 0.2], [401, 0.21], [409, 0.17], [419, 0.16], [540, 0.11]]}, {"at": "q = (1/4, 1/4, 3/2)", "modes_as_cm-1_and_gruneisen_parameter": [[34, 1.2], [37, 0.7], [41, 0.4], [54, 0.8], [64, 0.2], [70, 0.5], [81, 1.1], [83, 0.6], [89, 1.0], [90, 1.0], [94, 0.8], [101, 1.0], [115, 0.7], [120, 0.6], [126, 0.6], [131, 0.5], [132, 0.4], [142, 0.4], [144, 0.4], [146, 0.6], [147, 0.5], [150, 0.4], [170, 0.35], [200, 0.24], [291, 0.14], [397, 0.2], [401, 0.2], [408, 0.16], [417, 0.16], [540, 0.11]]}]}, "ground_state": {"method": "r²SCAN+rVV10", "program": "dft", "energy_above_hull_meV_per_atom": 0, "magnetic_order": "none"}, "notes_on_the_results": {"notes": ["As a check, a set that samples the zone more coarsely (the 4 distinct wavevectors of a superlattice 13.6 Å across, in supercells of up to 20 atoms) gives a mean coefficient of 12.8 × 10⁻⁶/K and a mean Grüneisen parameter of 0.62, both at 300 K. Along an axis the two sets' coefficients differ by up to 2.5 × 10⁻⁶/K.", "By 1000 K its length along an axis has changed by over 1.7%, beyond which this first-order theory isn't trusted. At face value, and if the crystal stays solid, its mean coefficients in 10⁻⁶/K are 12.5 at 1000 K, 12.6 at 1300 K and an average of 12.5 from 300 to 1000 K, none of which is counted as a result.", "In the coarser set of wavevectors, the Grüneisen parameters of the groups of modes differ by up to 0.05, and their mean frequencies by up to 1%.", "Modes with a negative Grüneisen parameter cancel under 1% of what the rest adds to the mean coefficient. In the coarser set that share is 0%.", "In DFT the crystal has no imaginary mode at the wavevectors that were calculated for these numbers, at the volume that it has at rest. It is stable throughout the zone in the learned potential PET-MAD, on a structure that the potential relaxed and DFT didn't. But in the learned potential PET-OMAD, which relaxes the structure in place of DFT, the crystal has an imaginary mode of 11i cm⁻¹ at rest or under a slight strain. None of the distortions that DFT tried, which a separate search in learned potentials chose and which were frozen in with nothing relaxed, lowers its energy by as much as 0.3 meV per atom. If it has a very soft mode after all, so few wavevectors miss what that adds.", "A separate calculation of its harmonic spectrum, by frozen waves, found no imaginary mode at its own wavevectors."]}, "run_times": {"this_property": ["The learned potential PET-OMAD, relaxation, and quasi-harmonic phonons in supercells (10-atom unit cell): 66 s on 4 vCPUs (AMD EPYC).", "The learned potential PET-MAD, relaxation, and quasi-harmonic phonons in supercells (10-atom unit cell): 79 s on 4 vCPUs (AMD EPYC).", "The learned potential PET-OMat, relaxation (10 atoms): 15 s on 4 vCPUs (AMD EPYC).", "The learned potential PET-MAD, search for soft phonons and shears in small supercells, with nothing relaxed (10-atom unit cell, 4 irreducible q-points): 38 s on 4 vCPUs (AMD EPYC).", "The learned potential PET-OMat, search for soft phonons and shears in small supercells, with nothing relaxed (10-atom unit cell, 4 irreducible q-points): 29 s on 4 vCPUs (AMD EPYC).", "r²SCAN+rVV10 single point, 497 runs: from 5 s (20 atoms, 98 k-points) to 3.3 min (40 atoms, 24 k-points) on 16 vCPUs, summing to 9.1 h.", "r²SCAN+rVV10 single point, 20 runs (10 atoms, 98 k-points): 15 to 22 s each on 4 vCPUs (Intel Xeon), summing to 6.2 min.", "Together these used 146 vCPU-hours."]}}